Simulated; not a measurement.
{"formula": "K3Na2TcO6", "space_group": "C2/m", "property": "refractive index and optical absorption", "method": {"name": "r²SCAN by independent particles, moved to HSE06's gap, without excitons, local fields, phonons or spin–orbit coupling", "program": "dft", "known_error": "In our tests on 54 crystals with direct gaps over 1.2 eV, it missed the refractive index measured below the gap by 3% on average, while Abbe numbers were about a quarter too high, and absorption near the edge was often only half the measured."}, "notes": ["The onsets share the error of HSE06's gap. In our tests on 25 oxides of early transition metals to which it gave 2 to 4 eV, HSE06 missed the measured gap, mostly an edge of absorption, by 0.4 eV on average, and was usually too wide.", "Coordinates of k are in the reciprocal axes of the conventional cell.", "The remaining notes are on the crystal's structure and ground state.", "The gap in r²SCAN is typically 20 to 30% too narrow, by our tests."], "values": {"refractive_index_at_long_wavelengths": 2.13, "electronic_permittivity": 4.53, "refractive_index_at_589_nm": 2.32, "refractive_index_at_589_nm_by_polarisation": {"along b": 2.31, "at 5° from c": 2.32, "nearly perpendicular to the bc plane": 2.33}, "birefringence_at_long_wavelengths": 0.009, "birefringence_at_589_nm": 0.016, "abbe_number": 6.4, "onset_of_direct_absorption_at_1_per_μm_eV": 2.98, "onset_above_band_gap_eV": 0.27, "onset_of_direct_absorption_at_10_per_μm_eV": 3.28, "direct_absorption_at_589_nm_per_μm": 0, "efficiency_of_an_ideal_solar_cell_0.5_μm_thick_by_direct_absorption_percent": 4.6}, "structure": {"cell": {"a": 5.811, "b": 10.015, "c": 6.151, "beta": 108.11}, "sites": [["K", "2a", 0, 0, 0], ["K", "4g", 0, 0.3236, 0], ["Na", "4h", 0, 0.1659, 0.5], ["Tc", "2d", 0, 0.5, 0.5], ["O", "4i", 0.2971, 0, 0.6889], ["O", "8j", 0.1965, 0.3655, 0.6842]], "relaxed_in": "r²SCAN", "starting_structure": "a calculated one from the Alexandria database"}, "ground_state": {"method": "r²SCAN", "program": "dft", "energy_above_hull_meV_per_atom": 10, "magnetic_order": "none"}, "notes_on_the_results": {"notes": ["Every transition is moved up by 0.92 eV, which makes the least direct gap 2.81 eV, as in HSE06. The band gap in HSE06 is 2.71 eV, and without phonons nothing is absorbed between the two.", "The transition across r²SCAN's least direct gap, at the zone-boundary point k = (0.5, 0.5, −0.5), is forbidden or nearly so: its Kane energy 2|p|²/m is under 0.01 eV. No transition at that point up to 3.0 eV higher has a mean Kane energy of 1 eV.", "The polarisations' onsets lie close together: their spread, from where one reaches 1 per μm to where all do, is 0.04 eV.", "Up to 10 eV, the mean ε₂, smoothed by 0.1 eV, has peaks of 12 at 3.7 eV, 3.7 at 5.2 eV, 5.3 at 7.9 eV and 4.1 at 9.4 eV.", "Sunlight (AM1.5G) offers 3.9 mA/cm² above the band gap of 2.71 eV, of which a film 500 nm thick on a mirror, with no reflection at its front, absorbs 2.1 by direct transitions. With only the radiative loss of a perfect absorber with that gap, a film's efficiency would be 4.6%."]}, "run_times": {"this_property": ["HSE06 single point with band energies (12 atoms, 63 k-points, bands at 5 k-points): 35 s on 16 vCPUs (Intel Xeon).", "r²SCAN single point with independent-particle optics (12 atoms, 96 k-points, 90 bands, k·p interpolation between the k-points): 41 s on 4 vCPUs (Intel Xeon).", "r²SCAN single point with independent-particle optics (12 atoms, 96 k-points, 1 k-point for the optics, 23 empty bands): 23 s on 4 vCPUs (Intel Xeon).", "Together these used 14 vCPU-minutes."]}}